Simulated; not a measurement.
{"molecule": "HfCp(OMe)", "what": "How (cyclopentadienyl)(methoxo)hafnium ionises, takes up an electron and breaks into ions, in the gas", "formula": "C6H8HfO", "ligands": {"Cp": "cyclopentadienyl", "OMe": "methoxo"}, "about": "Each species is calculated as one molecule in vacuum, in its lowest form found. Molecules are chosen to fill series, and some have never been made.", "series": ["The ions of MCp(OMe), in the gas", "The ions of Hf(OMe)X, in the gas", "The ions of HfCpX, in the gas", "The ions of HfCpₙ(OMe), in the gas", "The ions of HfCp₂₋ₙ(OMe)ₙ, in the gas", "The ions of HfCp(OMe)ₙ, in the gas", "Ions by the loss of Cp from MCp(OMe), in the gas", "Ions by the loss of X from Hf(OMe)X, in the gas", "Ions by the loss of Cp from HfCpX, in the gas", "Ions by the loss of Cp from HfCp(OMe)ₙ, in the gas", "Ions by the loss of OMe from MCp(OMe), in the gas", "Ions by the loss of OMe from Hf(OMe)X, in the gas", "Ions by the loss of X from HfCpX, in the gas", "Ions by the loss of OMe from HfCpₙ(OMe), in the gas", "Ions by the loss of OMe from HfCp(OMe)ₙ, in the gas"], "method": {"program": "PySCF 2.15.1, with density fitting. Our own code converges most of its orbitals, by direct minimisation, moves the atoms, and does some of its sums in a faster order.", "structures": "Relaxed in ωB97X-D3(BJ) and def2-TZVP (def2-SVP on C and H past 12 atoms), with core potentials beyond Kr, and with diffuse s and p functions for an anion. Differences of its forces gave the harmonic vibrations. Hirshfeld's charges and spins rest on spherical, spin-restricted Hartree–Fock atoms in their ground configurations, with fractional fillings.", "search": "A neutral's shapes, conformers and spins were searched with the learned potential OrbMol-v2, and then with DFT. Each ion was relaxed in its likely spins, first in def2-SVP, from the neutral's structure, from forms that the potential proposed and, with up to 8 atoms, from stretched and bent ones. It's the lowest form that any start reached, even if its bonds changed. Other isomers weren't searched for, and may lie lower.", "energies": "Differences of single points on those structures, with all electrons and scalar relativity (X2C), in x2c-TZVPPall with diffuse s, p and d functions (on H, x2c-TZVPall with a diffuse s). Each electronic state is the lowest found in ωB97X-D3(BJ), and the other methods start from it. Open shells are unrestricted, and so is a singlet where that was found to lower it. The main method is ωB97M-V, whose VV10 term is added after convergence, and B2GP-PLYP is a double hybrid. Each species has the spin that is lowest in ωB97M-V, unless all three other functionals put another lower. PBE0, and r²SCAN more so, tend to spread a hole or an extra electron too widely, which makes such ions too stable. An anion counts only if it holds its electron, in ωB97M-V and at its own structure, since the energy of one that doesn't depends on the basis.", "CCSD(T)": "On BHandHLYP's determinant of the same state, in x2c-QZVPPall with diffuse s to f functions (on H, x2c-TZVPPall with diffuse s and p). The empty orbitals are cut to the natural ones with fillings over about 10⁻⁴, and MP2 adds the rest. The valence is correlated, with the outer core of groups 1 to 12 and the filled d shell of groups 13 and 14. It isn't extrapolated to a complete basis.", "shared_terms": "Every method's value includes the same spin–orbit shift, from two-component X2C with Boettger's screening, in a split-valence basis, with 30% exact and 70% non-collinear Slater exchange, whose spin part is scaled where a transition metal's spin would otherwise change. In tests that scaling itself lowered a state by up to 0.14 eV (2% of an ionisation energy), and which states had it isn't recorded. The shift can also miss much of a degenerate level's lowering, which matters most in small radicals of heavy metals. Adiabatic values and thresholds are for 0 K, with the same unscaled zero-point energies. Vertical ones have none. An affinity is positive where the anion lies below the neutral.", "neutrals_whose_search_was_refined_in_PBE0-D3(BJ)_in_dft": ["Cp", "OCH3"]}, "checks_against_measurements": ["On 24 measured vertical ionisation energies of transition metals' compounds (d⁰ and d¹⁰ halides and oxides, metallocenes and two carbonyls), ωB97M-V is off by a mean of 0.22 eV (2.3%), which passes the limit of 5% that was set beforehand, as do its trends. It had no case like this one, so this counts as unchecked.", "On 23 measured adiabatic ionisation energies of transition metals' compounds (small oxides, carbonyls, Cp compounds and three monofluorides), ωB97M-V is off by a mean of 0.22 eV (2.9%), which passes the limit of 5% that was set beforehand, as do its trends. It had no case like this one, so this counts as unchecked.", "On 36 measured adiabatic electron affinities of transition metals' compounds (mostly oxides and carbonyls, with only two halides), ωB97M-V is off by a mean of 0.20 eV (9.8%), which passes the limit of 12% that was set beforehand, as do its trends. It had no case like this one, so this counts as unchecked.", "On 14 measured vertical detachment energies (two thirds of them of metal halides' closed-shell anions), ωB97M-V is off by a mean of 0.13 eV (2.7%), but that is too few to judge. It gave no value for 1 more. Its mean signed error is -2.0%, and its largest is 0.22 eV. Its differences between related molecules are 17% off, and 5 of the 5 that are clearly not zero have the right sign. The other methods' mean errors are PBE0-D3(BJ) 11.1% on 14, r²SCAN-D4 15.0% on 14, B2GP-PLYP-D3(BJ) 5.4% on 14, CCSD(T) 1.2% on 14.", "On 16 measured thresholds of dissociative ionisation (of halomethanes, three hydrides and three carbonyls), ωB97M-V is off by a mean of 0.25 eV (2.1%), which passes the limit of 3% that was set beforehand, as do its trends. It had no case like this one, so this counts as unchecked.", "Vertical affinities and the other thresholds have no check of their own."], "check_of_the_search": "120 of these molecules, of up to 25 atoms, were drawn at random and calculated again from other starts, with twice the search. Of 63 main-group ones, 59 kept their ionisation energies and adiabatic affinity within 0.05 eV (about 0.5% of an ionisation energy), and in 1 a value changed by over 0.2 eV or only one search found the ion. Of 57 with a transition metal, 54 kept their ionisation energies and adiabatic affinity within 0.05 eV (about 0.5% of an ionisation energy), and in none a value changed by over 0.2 eV or only one search found the ion.", "check_in_a_second_code": "Psi4 1.11 repeated ωB97M-V's single points for 56 small molecules drawn at random, from its own first guess and with no search for the electronic state. Of 99 adiabatic ionisation energies and affinities, 88 agree within 0.02 eV (about 0.2% of an ionisation energy, or 1% of an affinity), and 9 differ by over 0.1 eV. In 8 of those Psi4's total energies are the higher, as they would be if it stopped in a higher state. The median difference is 0.3 meV. ", "doubts": ["Some of these results are doubtful; see the notes after them."], "ionisation": {"vertical_ionisation_energy": {"eV": {"ωB97M-V": 6.29, "PBE0-D3(BJ)": 6.18, "r²SCAN-D4": 6.37, "B2GP-PLYP-D3(BJ)": 6.1, "CCSD(T)": 6.23}, "agreement": "They agree on its sign, and span 0.27 eV (4% of ωB97M-V's).", "of_which_eV": {"spin–orbit": 0.08}}, "adiabatic_ionisation_energy": {"eV": {"ωB97M-V": 5.97, "PBE0-D3(BJ)": 5.78, "r²SCAN-D4": 5.77, "B2GP-PLYP-D3(BJ)": 5.82, "CCSD(T)": 5.95}, "agreement": "They agree on its sign, and span 0.20 eV (3% of ωB97M-V's).", "of_which_eV": {"zero-point": 0.05, "spin–orbit": 0.04}}, "the_ion's_relaxation_from_the_neutral's_structure_in_ωB97M-V_eV": -0.33, "the_orbital_that_is_emptied_in_ωB97M-V": {"percent_on": {"Hf 6s": 54, "Hf 5d": 41}, "rms_radius_Å": 1.9, "note": "One of the two states is a broken-symmetry singlet, which can make this orbital too local.", "without_that_electron_it_is_a": "doublet"}}, "attachment": {"vertical_electron_affinity": {"eV": {"ωB97M-V": 0.15, "PBE0-D3(BJ)": 0.24, "r²SCAN-D4": 0.29, "B2GP-PLYP-D3(BJ)": 0.21, "CCSD(T)": 0.31}, "agreement": "They agree on its sign, and span 0.16 eV (107% of ωB97M-V's).", "of_which_eV": {"spin–orbit": 0.0}}, "adiabatic_electron_affinity": {"eV": {"ωB97M-V": 0.2, "PBE0-D3(BJ)": 0.29, "r²SCAN-D4": 0.34, "B2GP-PLYP-D3(BJ)": 0.28, "CCSD(T)": 0.37}, "agreement": "They agree on its sign, and span 0.17 eV (85% of ωB97M-V's).", "of_which_eV": {"zero-point": 0.06, "spin–orbit": -0.03}}, "anion's_vertical_detachment_energy": {"eV": {"ωB97M-V": 0.23, "PBE0-D3(BJ)": 0.3, "r²SCAN-D4": 0.33, "B2GP-PLYP-D3(BJ)": 0.3, "CCSD(T)": 0.4}, "agreement": "They agree on its sign, and span 0.17 eV (74% of ωB97M-V's).", "of_which_eV": {"spin–orbit": -0.03}}, "the_ion's_relaxation_from_the_neutral's_structure_in_ωB97M-V_eV": -0.02, "the_extra_electron's_orbital_in_the_relaxed_anion_in_ωB97M-V": {"percent_on": {"Hf 5d": 76, "C 2p": 13, "Hf 6s": 6}, "rms_radius_Å": 1.8, "note": "One of the two states is a broken-symmetry singlet, which can make this orbital too local.", "without_that_electron_it_is_a": "singlet"}}, "breaking": {"a_threshold_is": "The least energy that an electron has to bring, for two parts at rest in their lowest forms. An ion can appear later than that, since no barrier or rate of breaking is calculated, and attachment happens only at the molecule's resonances, which aren't calculated either. A negative threshold means that the step gives out energy. To break a bond into neutrals or an ion pair, an electron usually has to excite the molecule first, which can take several eV more than the energy given. Only the breaks that are listed were calculated, and another, such as one within a ligand or the loss of H2 or HX, may need less.", "breaks": [{"parts": [{"species": "Hf(OMe)", "name": "methoxohafnium", "spins": {"Hf(OMe)": "doublet", "Hf(OMe)⁺": "singlet"}, "in_ωB97M-V_eV": {"adiabatic ionisation energy": 6.11}, "notes": ["The lowest form found of Hf(OMe)⁻ doesn't hold its electron in ωB97M-V."]}, {"species": "Cp", "name": "cyclopentadienyl radical", "spins": {"Cp": "doublet", "Cp⁺": "triplet", "Cp⁻": "singlet"}, "in_ωB97M-V_eV": {"adiabatic ionisation energy": 8.32, "adiabatic electron affinity": 1.78}}], "thresholds": [{"bond dissociation energy at 0 K": "HfCp(OMe) → Hf(OMe) + Cp", "eV": {"ωB97M-V": 4.31, "PBE0-D3(BJ)": 4.29, "r²SCAN-D4": 4.29, "B2GP-PLYP-D3(BJ)": 4.4, "CCSD(T)": 4.28}, "agreement": "They agree on its sign, and span 0.12 eV (3% of ωB97M-V's).", "of_which_eV": {"zero-point": -0.15, "spin–orbit": -0.05}}, {"dissociative ionisation": "e⁻ + HfCp(OMe) → Hf(OMe)⁺ + Cp + 2 e⁻", "eV": {"ωB97M-V": 10.42, "PBE0-D3(BJ)": 10.43, "r²SCAN-D4": 10.39, "B2GP-PLYP-D3(BJ)": 10.43, "CCSD(T)": 10.43}, "agreement": "They agree on its sign, and span 0.04 eV (0% of ωB97M-V's).", "of_which_eV": {"zero-point": -0.14, "spin–orbit": 0.04}, "dissociation_energy_of_HfCp(OMe)⁺_into_these_in_ωB97M-V_eV": 4.45}, {"dissociative ionisation": "e⁻ + HfCp(OMe) → Hf(OMe) + Cp⁺ + 2 e⁻", "eV": {"ωB97M-V": 12.63, "PBE0-D3(BJ)": 12.54, "r²SCAN-D4": 12.49, "B2GP-PLYP-D3(BJ)": 12.58, "CCSD(T)": 12.67}, "agreement": "They agree on its sign, and span 0.18 eV (1% of ωB97M-V's).", "of_which_eV": {"zero-point": -0.07, "spin–orbit": -0.05}, "dissociation_energy_of_HfCp(OMe)⁺_into_these_in_ωB97M-V_eV": 6.66}, {"dissociative attachment": "e⁻ + HfCp(OMe) → Hf(OMe) + Cp⁻", "eV": {"ωB97M-V": 2.53, "PBE0-D3(BJ)": 2.56, "r²SCAN-D4": 2.6, "B2GP-PLYP-D3(BJ)": 2.56, "CCSD(T)": 2.47}, "agreement": "They agree on its sign, and span 0.13 eV (5% of ωB97M-V's).", "of_which_eV": {"zero-point": -0.15, "spin–orbit": -0.05}, "dissociation_energy_of_HfCp(OMe)⁻_into_these_in_ωB97M-V_eV": 2.73}, {"ion pair": "e⁻ + HfCp(OMe) → Hf(OMe)⁺ + Cp⁻ + e⁻", "eV": {"ωB97M-V": 8.64, "PBE0-D3(BJ)": 8.69, "r²SCAN-D4": 8.7, "B2GP-PLYP-D3(BJ)": 8.59, "CCSD(T)": 8.62}, "agreement": "They agree on its sign, and span 0.11 eV (1% of ωB97M-V's).", "of_which_eV": {"zero-point": -0.13, "spin–orbit": 0.04}}]}, {"parts": [{"species": "HfCp", "name": "(cyclopentadienyl)hafnium", "spins": {"HfCp": "doublet", "HfCp⁺": "singlet", "HfCp⁻": "triplet"}, "in_ωB97M-V_eV": {"adiabatic ionisation energy": 5.97, "adiabatic electron affinity": 0.23}}, {"species": "OCH3", "name": "methoxy radical", "spins": {"OCH3": "doublet", "OCH3⁺": "singlet", "OCH3⁻": "singlet"}, "in_ωB97M-V_eV": {"adiabatic ionisation energy, to OCH3⁺ (rearranged)": 7.17, "adiabatic electron affinity": 1.46}, "notes": ["OCH3⁺ has 1 stretched or broken C–H bond (1.89 Å) and 1 new O–H contact at a bonding distance (0.98 Å).", "In the search's def2-SVP, the lowest form with the neutral's bonds is a triplet 3.5 eV higher, which may not be a minimum."]}], "thresholds": [{"bond dissociation energy at 0 K": "HfCp(OMe) → HfCp + OCH3", "eV": {"ωB97M-V": 5.26, "PBE0-D3(BJ)": 5.1, "r²SCAN-D4": 5.15, "B2GP-PLYP-D3(BJ)": 5.38, "CCSD(T)": 5.24}, "agreement": "They agree on its sign, and span 0.28 eV (5% of ωB97M-V's).", "of_which_eV": {"zero-point": -0.14, "spin–orbit": -0.06}}, {"dissociative ionisation": "e⁻ + HfCp(OMe) → HfCp⁺ + OCH3 + 2 e⁻", "eV": {"ωB97M-V": 11.23, "PBE0-D3(BJ)": 11.01, "r²SCAN-D4": 11.05, "B2GP-PLYP-D3(BJ)": 11.32, "CCSD(T)": 11.41}, "agreement": "They agree on its sign, and span 0.40 eV (4% of ωB97M-V's).", "of_which_eV": {"zero-point": -0.12, "spin–orbit": 0.01}, "dissociation_energy_of_HfCp(OMe)⁺_into_these_in_ωB97M-V_eV": 5.26}, {"dissociative ionisation": "e⁻ + HfCp(OMe) → HfCp + OCH3⁺ (rearranged) + 2 e⁻", "eV": {"ωB97M-V": 12.43, "PBE0-D3(BJ)": 12.47, "r²SCAN-D4": 12.59, "B2GP-PLYP-D3(BJ)": 12.56, "CCSD(T)": 12.39}, "agreement": "They agree on its sign, and span 0.20 eV (2% of ωB97M-V's).", "of_which_eV": {"zero-point": -0.03, "spin–orbit": -0.06}, "dissociation_energy_of_HfCp(OMe)⁺_into_these_in_ωB97M-V_eV": 6.46}, {"dissociative attachment": "e⁻ + HfCp(OMe) → HfCp⁻ + OCH3", "eV": {"ωB97M-V": 5.03, "PBE0-D3(BJ)": 4.61, "r²SCAN-D4": 4.62, "B2GP-PLYP-D3(BJ)": 5.09, "CCSD(T)": 4.85}, "agreement": "They agree on its sign, and span 0.48 eV (10% of ωB97M-V's).", "of_which_eV": {"zero-point": -0.19, "spin–orbit": 0.02}, "dissociation_energy_of_HfCp(OMe)⁻_into_these_in_ωB97M-V_eV": 5.23}, {"dissociative attachment": "e⁻ + HfCp(OMe) → HfCp + OCH3⁻", "eV": {"ωB97M-V": 3.8, "PBE0-D3(BJ)": 3.73, "r²SCAN-D4": 3.77, "B2GP-PLYP-D3(BJ)": 3.89, "CCSD(T)": 3.7}, "agreement": "They agree on its sign, and span 0.19 eV (5% of ωB97M-V's).", "of_which_eV": {"zero-point": -0.17, "spin–orbit": -0.06}, "dissociation_energy_of_HfCp(OMe)⁻_into_these_in_ωB97M-V_eV": 4.0}, {"ion pair": "e⁻ + HfCp(OMe) → HfCp⁺ + OCH3⁻ + e⁻", "eV": {"ωB97M-V": 9.77, "PBE0-D3(BJ)": 9.63, "r²SCAN-D4": 9.66, "B2GP-PLYP-D3(BJ)": 9.82, "CCSD(T)": 9.87}, "agreement": "They agree on its sign, and span 0.24 eV (2% of ωB97M-V's).", "of_which_eV": {"zero-point": -0.15, "spin–orbit": 0.01}}]}], "notes": ["In ωB97M-V the lowest dissociative ionisation here is e⁻ + HfCp(OMe) → Hf(OMe)⁺ + Cp + 2 e⁻, at 10.42 eV. It's the lowest in the other methods too.", "In ωB97M-V the lowest dissociative attachment here is e⁻ + HfCp(OMe) → Hf(OMe) + Cp⁻, at 2.53 eV. It's the lowest in the other methods too."]}, "structures": [{"species": "HfCp(OMe)", "spin": "singlet", "⟨S²⟩_in_ωB97M-V": 0.26, "spins_relaxed": ["singlet", "triplet"], "electronic_energies_of_other_low_spins_over_this_one_eV": {"triplet": {"ωB97M-V": 0.38, "PBE0-D3(BJ)": 0.11, "r²SCAN-D4": 0.03, "B2GP-PLYP-D3(BJ)": 0.22}}, "starts_relaxed": {"by the learned potential": 66, "by DFT": 3}, "in_ωB97X-D3(BJ)": {"parts": [{"part": "Hf", "count": 1, "Hirshfeld_charge_e": 0.33, "Hirshfeld_spin": 0.0}, {"part": "Cp", "count": 1, "distances_Å": {"Hf–C": [2.531, 2.538, 2.541, 2.552, 2.554]}, "Hirshfeld_charge_e": -0.11, "Hirshfeld_spin": 0.0}, {"part": "OMe", "count": 1, "distances_Å": {"Hf–O": 1.904}, "Hirshfeld_charge_e": -0.22, "Hirshfeld_spin": 0.0}], "angles_degrees": {"Cp–Hf–O": [179]}, "zero_point_energy_eV": 3.415, "atoms_Å": "Hf 0.000 0.000 0.000; C -0.874 2.270 0.771; C -1.069 2.232 -0.631; C 0.204 2.202 -1.251; C 1.189 2.223 -0.230; C 0.520 2.265 1.021; H -1.660 2.301 1.526; H -2.031 2.227 -1.144; H 0.394 2.179 -2.324; H 2.268 2.227 -0.380; H 0.996 2.301 2.001; C 0.052 -3.298 0.095; O 0.024 -1.903 0.054; H -0.702 -3.721 -0.591; H -0.164 -3.660 1.115; H 1.045 -3.674 -0.205"}}, {"species": "HfCp(OMe)⁺", "spin": "doublet", "⟨S²⟩_in_ωB97M-V": 0.75, "starts_relaxed": {"by the learned potential": 22, "by DFT": 3}, "in_ωB97X-D3(BJ)": {"parts": [{"part": "Hf", "count": 1, "Hirshfeld_charge_e": 0.86, "Hirshfeld_spin": 0.88}, {"part": "Cp", "count": 1, "distances_Å": {"Hf–C": [2.388, 2.42, 2.42, 2.494, 2.494]}, "Hirshfeld_charge_e": 0.2, "Hirshfeld_spin": 0.11}, {"part": "OMe", "count": 1, "distances_Å": {"Hf–O": 1.862}, "Hirshfeld_charge_e": -0.07, "Hirshfeld_spin": 0.01}], "angles_degrees": {"Cp–Hf–O": [126]}, "zero_point_energy_eV": 3.461, "atoms_Å": "Hf 0.000 0.000 0.000; C -0.981 2.289 -0.129; C -1.542 1.470 -1.148; C -0.496 1.121 -2.049; C 0.713 1.700 -1.568; C 0.403 2.431 -0.386; H -1.530 2.730 0.706; H -2.594 1.194 -1.246; H -0.601 0.513 -2.948; H 1.693 1.631 -2.043; H 1.116 3.001 0.213; C 0.012 -2.868 -1.564; O 0.041 -1.705 -0.747; H -0.241 -2.585 -2.596; H -0.745 -3.564 -1.176; H 1.001 -3.349 -1.544"}}, {"species": "HfCp(OMe)⁻", "spin": "doublet", "⟨S²⟩_in_ωB97M-V": 0.76, "spins_relaxed": ["doublet", "quartet"], "starts_relaxed": {"by the learned potential": 44, "by DFT": 6}, "in_ωB97X-D3(BJ)": {"parts": [{"part": "Hf", "count": 1, "Hirshfeld_charge_e": -0.05, "Hirshfeld_spin": 0.79}, {"part": "Cp", "count": 1, "distances_Å": {"Hf–C": [2.486, 2.489, 2.567, 2.573, 2.621]}, "Hirshfeld_charge_e": -0.56, "Hirshfeld_spin": 0.22}, {"part": "OMe", "count": 1, "distances_Å": {"Hf–O": 1.944}, "Hirshfeld_charge_e": -0.39, "Hirshfeld_spin": -0.01}], "angles_degrees": {"Cp–Hf–O": [177]}, "zero_point_energy_eV": 3.352, "atoms_Å": "Hf 0.000 0.000 0.000; C -0.836 2.294 0.794; C -1.014 2.340 -0.607; C 0.253 2.249 -1.224; C 1.240 2.149 -0.201; C 0.560 2.178 1.060; H -1.631 2.331 1.538; H -1.973 2.376 -1.126; H 0.439 2.240 -2.298; H 2.319 2.121 -0.352; H 1.027 2.179 2.045; C 0.144 -3.314 0.162; O 0.060 -1.942 0.080; H -0.608 -3.807 -0.488; H -0.029 -3.671 1.198; H 1.144 -3.680 -0.151"}}], "notes_on_the_results": {"doubts": ["In ωB97M-V, HfCp(OMe) is a mixture of spins (⟨S²⟩ is 0.26, against 0.00 for a pure singlet), and no energy is corrected for that.", "In the reference determinant of B2GP-PLYP-D3(BJ), HfCp(OMe)⁻ is a mixture of spins (⟨S²⟩ is 0.94, against 0.75 for a pure doublet), which makes B2GP-PLYP-D3(BJ) less sure.", "In the reference determinant of CCSD(T), Hf(OMe)⁺ is a mixture of spins (⟨S²⟩ is 0.44, against 0.00 for a pure singlet), which makes CCSD(T) less sure.", "In the reference determinant of CCSD(T), HfCp is a mixture of spins (⟨S²⟩ is 0.97, against 0.75 for a pure doublet), which makes CCSD(T) and B2GP-PLYP-D3(BJ) less sure.", "The methods disagree on the spin of HfCp⁺: the triplet is lower in PBE0-D3(BJ) and r²SCAN-D4, by up to 0.08 eV. The relaxed HfCp⁺ is taken as the singlet in every method.", "In ωB97M-V, HfCp⁺ is a mixture of spins (⟨S²⟩ is 0.61, against 0.00 for a pure singlet), and no energy is corrected for that.", "In the reference determinant of CCSD(T), HfCp⁻ is a mixture of spins (⟨S²⟩ is 2.22, against 2.00 for a pure triplet), which makes CCSD(T) and B2GP-PLYP-D3(BJ) less sure.", "In the reference determinant of B2GP-PLYP-D3(BJ), HfCp(OMe)⁻ at the neutral's structure is a mixture of spins (⟨S²⟩ is 0.99, against 0.75 for a pure doublet), which makes B2GP-PLYP-D3(BJ) less sure.", "In ωB97M-V, HfCp(OMe) at the anion's structure is a mixture of spins (⟨S²⟩ is 0.36, against 0.00 for a pure singlet), and no energy is corrected for that."]}, "run_times": ["search over shapes, conformers and spins, with the learned potential OrbMol-v2, 3 runs (6 to 16 atoms): 17 to 63 s each on 4 vCPUs (AMD EPYC).", "ωB97X-D3(BJ) relaxations of a neutral species, with its vibrations, and its single points in four functionals and with spin–orbit coupling, and its ions at that structure, its Hartree–Fock orbitals and its dipole in small fields, in PySCF, 2 runs (11 to 16 atoms): 1,444 to 2,590 s each on 8 vCPUs (AMD EPYC).", "CCSD(T) in a quadruple-zeta basis, in PySCF, 6 runs (16 atoms): 5,061 to 11,088 s each on 32 vCPUs (AMD EPYC, Intel Xeon).", "search over the ions' shapes, conformers and spins, with the learned potential OrbMol-v2, 5 runs (5 to 16 atoms): 28 to 104 s each on 4 vCPUs (AMD EPYC).", "ωB97X-D3(BJ) relaxations of a cation, with its vibrations, and its single points in four functionals and with spin–orbit coupling, in PySCF, 2 runs (11 to 16 atoms): 960 to 1,076 s each on 8 vCPUs (AMD EPYC).", "ωB97X-D3(BJ) relaxations of an anion, with its vibrations, and its single points in four functionals and with spin–orbit coupling, in PySCF, 2 runs (11 to 16 atoms): 1,619 to 1,777 s each on 8 vCPUs (AMD EPYC).", "ωB97X-D3(BJ) relaxations of a neutral species, with its vibrations, and its single points in four functionals and with spin–orbit coupling, and its ions at that structure, its Hartree–Fock orbitals and its dipole in small fields, in PySCF, 3 runs (5 to 10 atoms): 64 to 995 s each on 4 vCPUs (AMD EPYC).", "CCSD(T) in a quadruple-zeta basis, in PySCF, 5 runs (6 to 10 atoms): 145 to 487 s each on 8 vCPUs (AMD EPYC, Intel Xeon).", "ωB97X-D3(BJ) relaxations of a cation, with its vibrations, and its single points in four functionals and with spin–orbit coupling, in PySCF, 3 runs (5 to 10 atoms): 71 to 537 s each on 4 vCPUs (AMD EPYC).", "ωB97X-D3(BJ) relaxations of an anion, in PySCF (6 atoms): 1,267 s on 4 vCPUs (AMD EPYC).", "ωB97X-D3(BJ) relaxations of an anion, with its vibrations, and its single points in four functionals and with spin–orbit coupling, in PySCF, 2 runs (5 to 10 atoms): 70 to 441 s each on 4 vCPUs (AMD EPYC).", "CCSD(T) in a quadruple-zeta basis, in PySCF, 6 runs (11 atoms): 1,171 to 2,262 s each on 16 vCPUs (AMD EPYC, Intel Xeon).", "CCSD(T) in a quadruple-zeta basis, in PySCF, 3 runs (5 atoms): 11 to 30 s each on 4 vCPUs (AMD EPYC).", "a repeat of two charges' ωB97M-V single points, for the orbital between them, in PySCF, 3 runs (16 atoms): 173 to 228 s each on 8 vCPUs (AMD EPYC, Intel Xeon)."]}